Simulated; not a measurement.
{"formula": "MnGe2", "space_group": "I4/mcm", "property": "magnetic ground state among collinear orders", "method": {"name": "r²SCAN", "program": "dft", "known_error": "On metals of V to Ni other than oxides and halides in our tests, it told rightly whether a magnet has a net moment or is an antiferromagnet in 82 of 96, made strong magnets' net moments 14% too large on average, and gave moments to 13 of 22 that have no magnetic order. Its competing phases and elements may have used one too. Put on one zero, their energies agreed within 0.13 meV per atom in nine of ten, but about one magnetic run in fifty ended in another state."}, "notes": ["The moments are spins alone, and a site's is that within a sphere whose radius is about 0.4 of its atom's shortest bond.", "r²SCAN can give a metal moments that are too large, or that the real one lacks, and can choose the wrong order."], "caution": "Some of these results are doubtful; see the notes after them.", "values": {"magnetic_order": "antiferromagnetic", "kind_of_order_is_decided_in_this_method": true, "net_moment_μB_per_formula_unit": 0.0, "site_moments_μB": {"Mn": [2.69, -2.69], "Ge": [0.12, -0.12, 0.0]}, "list_of_orders": [{"order": "the ground state's order (spins opposed in none of the Mn–Mn pairs at 2.50 Å and half at 4.24 Å)", "energy_meV_per_magnetic_atom": -8.5}, {"order": "spins opposed in none of the Mn–Mn pairs at 2.50 Å and 1/4 at 4.24 Å", "energy_meV_per_magnetic_atom": -6.4}, {"order": "parallel spins", "energy_meV_per_magnetic_atom": 0}, {"order": "spins opposed in half of the Mn–Mn pairs at 2.50 Å and all at 4.24 Å", "energy_meV_per_magnetic_atom": 36}, {"order": "spins opposed in all of the Mn–Mn pairs at 2.50 Å and all at 4.24 Å", "energy_meV_per_magnetic_atom": 152}]}, "structure": {"cell": {"a": 6.015, "c": 5.041}, "sites": [["Mn", "4a", 0, 0, 0.25], ["Ge", "8h", 0.1551, 0.6551, 0]], "relaxed_in": "r²SCAN", "starting_structure": "a calculated one from the Materials Project"}, "ground_state": {"method": "r²SCAN", "program": "dft", "energy_above_hull_meV_per_atom": 172}, "notes_on_the_results": {"notes": ["By their coarse meshes of k-points, the list's energies can be several meV off.", "Spins are parallel out to 2.52 Å, and opposed in half of the Mn–Mn pairs at 4.25 Å and in half at 4.94 Å. The spins form alternating (110) layers, 4.3 Å apart.", "This is the lowest state found from 16 collinear starts. The list's distances and energies, per Mn, are from rougher runs with fewer k-points, on the structure relaxed from parallel spins. With the two compared states relaxed and with the full k-points, this state lies 17.7 meV per Mn below parallel spins. The list leaves out further states, from +98 up.", "In its magnetic order, a distortion shifts atoms by up to 0.02 Å, which is averaged out in the structure that is given."]}}